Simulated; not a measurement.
{"formula": "MgMn2Si4O12", "space_group": "C2", "property": "magnetocrystalline anisotropy and orbital moments", "method": {"name": "r²SCAN with spin–orbit coupling, in the projected form, by second variation, without the spins' canting", "program": "dft", "known_error": "Our tests hardly cover such a crystal, and so don't give its error. r²SCAN has no unique form for spins that can tilt. On 60 random magnets with small cells, in the DFT code but with older PAW data and coarser k-meshes, the spin–orbit part in its multicollinear form, which we trust less, differed from the projected form's by a median of 21%, and had the other sign for 6."}, "notes": ["In the calculated order, spins are opposed in all of the Mn1–Mn2 pairs at 3.11 Å. An element's sites are numbered as they come in the structure. The real crystal's pattern can be another.", "None of the insulators with first-row d³ or high-spin d⁵ ions that we set against measurement had a measured anisotropy over 0.3 meV per magnetic atom. Where the calculated one was larger, PBE and r²SCAN have differed by as much as a factor of two or three.", "The anisotropy is for 0 K, and includes the dipolar energy. We haven't tested the orbital moments against measurements.", "The remaining notes are on the crystal's structure and ground state.", "In our tests on oxides, the gap in r²SCAN with a U missed measured ones by 0.5 eV on average, and was about as often too wide as too narrow.", "r²SCAN+U can choose the wrong magnetic order, or give one to a crystal that really has none."], "caution": "Some of these results are doubtful; see the notes after them.", "structure": {"cell": {"a": 9.511, "b": 8.487, "c": 5.39, "beta": 108.12}, "sites": [["Mg", "2a", 0, -0.0006, 0], ["Mn", "2a", 0, 0.3727, 0], ["Mn", "2b", 0, 0.1908, 0.5], ["Si", "4c", 0.1986, 0.6876, 0.9718], ["Si", "4c", 0.2007, 0.8644, 0.4788], ["O", "4c", 0.1197, 0.1887, 0.9275], ["O", "4c", 0.1215, 0.0347, 0.4082], ["O", "4c", 0.1213, 0.3521, 0.4207], ["O", "4c", 0.1379, 0.7788, 0.6935], ["O", "4c", 0.1392, 0.7923, 0.1771], ["O", "4c", 0.1436, 0.5108, 0.9632]], "relaxed_in": "r²SCAN+U (U = 1.7 eV on Mn)", "starting_structure": "a calculated one from the Materials Project"}, "values": {"anisotropy_constant_MJ_per_m3": 1.1, "anisotropy_energy_meV_per_magnetic_atom": 0.71, "easy_axis": "[0.31 0 1]", "direction_is_clear_of_the_known_error": null, "orbital_moments_μB": {"spins along [0.31 0 1]": {"Mn1": -0.025, "Mn2": -0.023}, "spins along [2 0 −1]": {"Mn1": -0.004, "Mn2": -0.003}}}, "ground_state": {"method": "r²SCAN+U", "program": "dft", "energy_above_hull_meV_per_atom": 59, "magnetic_order": "ferrimagnetic"}, "notes_on_the_results": {"notes": ["These values may be far off, even in sign, since it is an insulator whose Mn has 4 of one spin's d orbitals, and none of the other's, over 80% full.", "Spin–orbit coupling is added to the collinear state by second variation. In r²SCAN the spin moments within atomic spheres are Mn1 3.22, Mn2 −3.28, O1 −0.05, O3 0.04 μB. This calculation leaves out the U, so its moments and gap differ from the ground state's. Without spin–orbit coupling, and on a rough k-mesh, the gap is about 1.0 eV.", "The easiest direction comes out as [0.31 0 1]. Spins along [2 0 −1] cost 0.71 meV per magnetic atom more, and along b, the hardest, 0.72. The barrier between the first two is K = 1.10 MJ/m³.", "In meV per magnetic atom, the energy along [2 0 −1] less that along [0.31 0 1] is made of +0.73 from spin–orbit coupling in second variation and −0.02 from the dipolar fields between the atoms (without a sample's shape). Half the change in each element's spin–orbit energy is Mg +0.00, Mn +0.75, Si +0.00, O −0.02. That splits what two elements cause together equally between them, and would add up to the first part if second order were exact.", "Orbital moments are means over a site's atoms, projected on orthogonalised (Löwdin) atomic orbitals, in second variation, and positive where parallel to the atom's spin.", "The dipolar part is summed over the spin density of the run without spin–orbit coupling. It leaves out each atom's field on itself, taking an atom to be all the points that lie nearest to it. With touching spheres as the atoms, it would be +0.00 meV per magnetic atom, in place of −0.02.", "In its projected form, r²SCAN sees the spin density only along the direction that is being tested, so a tilt of the spins away from that direction has no exchange field. Symmetry lets the spins cant when they lie along some of these directions. The projected form leaves out the energy of that canting, which can exceed the whole anisotropy, and reverse its sign. Second variation in the multicollinear form, which includes canting but can also give an ion a false anisotropy, above all one of spin ½, would make the whole energy along [2 0 −1] less that along [0.31 0 1] +0.75 meV per magnetic atom, in place of +0.71.", "The finest k-mesh has 480 points, with a smearing of 0.05 eV. The directions are compared by their free energies at that smearing. The PAW data and the cutoff, of 594 eV, are the defaults of the DFT code.", "The remaining notes are on the crystal's structure and ground state.", "Learned potentials relaxed some other structures of this formula and put them higher, and DFT didn't calculate them, so one may still be lower.", "In rougher runs, whose k-points may differ, another magnetic order lies only 2.3 meV per Mn above the one that is given, and has a gap in r²SCAN+U that is about 0.5 eV wider."]}, "run_times": {"this_property": ["r²SCAN single point (19 atoms, 60 k-points, spin-polarised): 71 s on 4 vCPUs (Intel Xeon).", "NumPy and SciPy, dipolar sum over the spin density: 27 s on 4 vCPUs (Intel Xeon).", "r²SCAN single point with force-theorem magnetic anisotropy, continued from the converged state, 2 runs (19 atoms, 60 k-points, 480-point k-mesh for the non-self-consistent bands, spin-polarised): 9.6 to 12 min each on 4 vCPUs (Intel Xeon).", "Together these used 93 vCPU-minutes."]}}